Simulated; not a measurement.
{"formula": "Y2ScRh4Ge3", "space_group": "P-4m2", "property": "Bader charges", "method": {"name": "r²SCAN, with Bader's analysis of the density", "program": "our DFT code", "known_error": "In our tests on over 100 crystals, our DFT code's and VASP's mean charges of an element differed by 0.01 e in the median, and by about 0.3 e at most, in perchlorates, where our DFT code's match a calculation with all the electrons."}, "notes": ["Sites are numbered by element in the order of the structure's list, and are given only where an element's atoms differ by 0.05 e or more.", "A Bader charge is not an oxidation state: in a salt it's usually smaller, and in an alloy it also counts how the atoms share the space.", "Our own script averages the atoms' charges, and gives any maximum of the density on a bond between two like atoms of a non-metal or metalloid to those atoms.", "Electrons between the atoms, as in an electride, count as an atom's unless the density has a maximum there."], "structure": {"cell": {"a": 4.075, "c": 10.892}, "sites": [["Y", "2g", 0, 0.5, 0.266], ["Sc", "1a", 0, 0, 0], ["Rh", "1c", 0.5, 0.5, 0.5], ["Rh", "1d", 0, 0, 0.5], ["Rh", "2g", 0, 0.5, 0.8489], ["Ge", "1b", 0.5, 0.5, 0], ["Ge", "2g", 0, 0.5, 0.6258]], "relaxed_in": "r²SCAN", "starting_structure": "a calculated one from the Alexandria database"}, "values": {"mean_charges_e": {"Y": 1.77, "Sc": 1.49, "Rh": -1.08, "Ge": -0.24}, "charges_of_unlike_sites_e": {"Rh1": -0.69, "Rh2": -0.72, "Rh3": -1.46, "Ge1": -0.52, "Ge2": -0.1}, "mean_basin_volumes_Å3": {"Y": 15.6, "Sc": 10.8, "Rh": 21.5, "Ge": 17.6}}, "ground_state": {"method": "r²SCAN", "program": "our DFT code", "energy_above_hull_meV_per_atom": 49, "magnetic_order": "none"}, "run_times": {"this_property": ["Our DFT code, r²SCAN single point with Bader charges (10 atoms, 486 k-points): 39 s on 4 vCPUs (AMD EPYC)."]}}